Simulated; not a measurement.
{"formula": "Mg2Cd3TeS4", "space_group": "I-4m2", "property": "point defect", "of": {"defect": "Te on S's site", "site": ["S", "4f", 0, 0.5, 0.6375]}, "method": {"name": "HSE06 supercell at one k-point, with the atoms held where r²SCAN+rVV10 left them after a search in PBEsol, and corrected for its size", "program": "VASP 6.6.1, with our DFT code for the band gap and the permittivities, and pydefect 0.10.1 for the correction"}, "notes": ["Charges from +2 to −2 were calculated, in a supercell of 90 atoms whose images lie 12.6 Å apart. There, at one mean-value k-point, away from Γ, VASP relaxed 16 defect structures with PBEsol, and then, with r²SCAN+rVV10, the best at each charge that the defect held. A relaxation stops, often at its first step in the second functional, once it is predicted to gain under 4 meV more in the first or 8 meV in the second, and that gain is counted. One that runs out of steps may have up to 50 meV left. The size correction (after Kumagai and Oba) uses a static permittivity of 8.2 to 8.3 by axis. Of two sites it is on the one that is lowest at a charge of 0, by 0.08 eV in PBEsol. Its other charges were started only there, and on another site its levels may differ.", "An electron that might trap itself beside it wasn't sought. Only the nearest neighbours are listed, so longer bonds may be left out.", "The remaining notes are on the crystal's structure and ground state.", "The gap in r²SCAN+rVV10 is typically 20 to 30% too narrow, by our tests."], "structure": {"cell": {"a": 4.211, "c": 28.906}, "sites": [["Mg", "4e", 0, 0, 0.4066], ["Cd", "2a", 0, 0, 0], ["Cd", "4e", 0, 0, 0.1875], ["Te", "2c", 0, 0.5, 0.25], ["S", "4f", 0, 0.5, 0.0495], ["S", "4f", 0, 0.5, 0.6375]], "relaxed_in": "r²SCAN+rVV10", "starting_structure": "a calculated one, made by putting other elements into a structure from the Materials Project or the Crystallography Open Database and relaxing it with the learned potential PET-OMat"}, "values": {"host_band_gap_eV": 1.77, "stable_charges": [0], "transition_levels": []}, "ground_state": {"method": "r²SCAN+rVV10", "program": "our DFT code", "energy_above_hull_meV_per_atom": 51, "magnetic_order": "none"}, "notes_on_the_results": {"notes": ["VASP then ran HSE06 on one of the defect's structures and on the perfect cell, with the atoms held. Those are the states that were stable in r²SCAN or might become so, and the hybrid hasn't tested any other charge. The valence-band top is the perfect cell's highest level, moved by r²SCAN's step from its k-point to the true top, and the gap of 1.8 eV is HSE06's by our DFT code. These values leave out spin–orbit coupling, which narrows the ground state's gap by 0.09 eV.", "The defect is neutral at every Fermi level, with no level found in the gap. No positive state was found to be stable in the gap. No negative state was found to be stable in the gap.", "Counting from the valence-band top, the study from r²SCAN+rVV10's energies, in the same gap, has no level in the gap.", "At a charge of 0, it has 2 Mg at 2.73 Å and 2 Cd at 2.77 Å, where S had 2 Mg at 2.46 Å and 2 Cd at 2.55 Å."], "on_the_method": {"known_error": "This sort of defect wasn't checked systematically, but donors' levels deeper than 0.1 eV were 0.3 eV from measured ones on average, and anion vacancies' 0.5 eV."}}, "run_times": {"this_property": ["Our DFT code, r²SCAN single point, 2 runs (10 atoms): 8 s (49 k-points) and 33 s (243 k-points) on 4 vCPUs (Intel Xeon).", "Our DFT code, r²SCAN single point with band energies, 2 runs (10 atoms, 49 k-points): 5 s (bands at 8 k-points) and 15 s (bands at 34 k-points) on 4 vCPUs (AMD EPYC).", "Our DFT code, HSE06 single point with band energies (10 atoms, 81 k-points, bands at 1 k-point): 97 s on 16 vCPUs (AMD EPYC).", "Our DFT code, r²SCAN single point with band energies (10 atoms, 81 k-points, bands at 4 k-points): 11 s on 4 vCPUs (AMD EPYC).", "Our DFT code, r²SCAN DFPT Γ-point phonons, permittivity and Born charges with their ground state (10 atoms, 81 k-points, 200-point k-mesh for the density and further k-points of its own for the field's response): 67 s on 16 vCPUs (AMD EPYC).", "pydefect, finite-size charge corrections, 14 runs: 2 to 4 s each on 4 vCPUs (AMD EPYC), summing to 34 s.", "Its runs, timed or not, include those on the perfect crystal, and the semilocal search for the defect's structures."]}}